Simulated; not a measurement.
{"formula": "VMnFeGe", "space_group": "F-43m", "property": "magnetic ground state among collinear orders", "method": {"name": "r²SCAN", "program": "dft", "known_error": "On metals of V to Ni other than oxides and halides in our tests, it told rightly whether a magnet has a net moment or is an antiferromagnet in 82 of 96, made strong magnets' net moments 14% too large on average, and gave moments to 13 of 22 that have no magnetic order. Its competing phases and elements may have used any of our builds. Put on one zero, their energies agreed within 0.13 meV per atom in nine of ten, but about one magnetic run in fifty ended in another state."}, "notes": ["r²SCAN puts the magnetic metals Cr, Fe and Co too low in energy beside many of their compounds, so one that has been made can seem unstable, most of all where that element is among its competing phases."], "caution": "Some of these results are doubtful; see the notes after them.", "values": {"magnetic_order": "none", "kind_of_order_is_decided_in_this_method": true, "net_moment_μB_per_formula_unit": 0.0}, "structure": {"cell": {"a": 5.674}, "sites": [["V", "4a", 0, 0, 0], ["Mn", "4c", 0.25, 0.25, 0.25], ["Fe", "4d", 0.75, 0.75, 0.75], ["Ge", "4b", 0.5, 0.5, 0.5]], "relaxed_in": "r²SCAN", "starting_structure": "a calculated one from the Open Quantum Materials Database"}, "ground_state": {"method": "r²SCAN", "program": "dft", "energy_above_hull_meV_per_atom": 99}, "notes_on_the_results": {"notes": ["This is the lowest state found from 17 collinear starts. With the two compared states relaxed and with the full k-points, this state lies 21 meV per V or Mn or Fe atom below the state that parallel spins led to. Some spins of a parallel start turned over by themselves, so there is no relaxed parallel state to compare with.", "The ground state's bands, in r²SCAN, touch or overlap only slightly, and that functional can close a real gap."]}}